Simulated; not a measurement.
{"formula": "ScZrCoSi2", "space_group": "C2/m", "property": "magnetic ground state among collinear orders", "method": {"name": "r²SCAN", "program": "dft", "known_error": "On metals of V to Ni other than oxides and halides in our tests, it told rightly whether a magnet has a net moment or is an antiferromagnet in 82 of 96, made strong magnets' net moments 14% too large on average, and gave moments to 13 of 22 that have no magnetic order. Its competing phases and elements may have used any of our builds. Put on one zero, their energies agreed within 0.13 meV per atom in nine of ten, but about one magnetic run in fifty ended in another state."}, "notes": ["The moments are spins alone, and a site's is that within a sphere whose radius is about 0.4 of its atom's shortest bond.", "The polarisation is averaged over about 0.1 eV.", "Moments that are too large can reverse the polarisation's sign, as they do in iron.", "In our tests r²SCAN made most magnetic metals' net moments too large, a few by over half. A weak moment can be several times too large, and even a large one may not be real."], "caution": "Some of these results are doubtful; see the notes after them.", "structure": {"cell": {"a": 9.822, "b": 3.916, "c": 9.417, "beta": 118.63}, "sites": [["Sc", "4i", 0.0005, 0, 0.1722], ["Zr", "4i", 0.1857, 0, 0.6001], ["Co", "4i", 0.2747, 0, 0.1262], ["Si", "4i", 0.3538, 0, 0.931], ["Si", "4i", 0.4888, 0, 0.6257]], "relaxed_in": "r²SCAN", "starting_structure": "a calculated one from the Open Quantum Materials Database"}, "values": {"magnetic_order": "ferromagnetic", "kind_of_order_is_decided_in_this_method": false, "net_moment_μB_per_formula_unit": 0.51, "magnetisation_T": 0.074, "site_moments_μB": {"Zr": -0.03, "Co": 0.63}, "spin_polarisation_at_fermi_level_percent": 27, "list_of_orders": [{"order": "parallel spins", "energy_meV_per_magnetic_atom": 0}, {"order": "spins opposed in none of the Co–Co pairs at 2.94 Å, all at 4.74 Å and none at 6.27 Å", "energy_meV_per_magnetic_atom": 1.1}, {"order": "spins opposed in half of the Co–Co pairs at 2.94 Å, all at 4.74 Å and 1/3 at 6.27 Å", "energy_meV_per_magnetic_atom": 1.9}, {"order": "spins opposed in none of the Co–Co pairs at 2.94 Å, none at 4.74 Å and 1/3 at 6.27 Å", "energy_meV_per_magnetic_atom": 4.9}]}, "ground_state": {"method": "r²SCAN", "program": "dft", "energy_above_hull_meV_per_atom": 0}, "notes_on_the_results": {"notes": ["By their coarse meshes of k-points, the list's energies can be several meV off.", "The magnetic order is undecided, since the lowest states are too close to rank with confidence. One of them has opposed spins and no net moment, and the values are for another.", "This is the lowest state found from 13 collinear starts. The list's distances and energies, per Co, are from rougher runs with fewer k-points, on the structure relaxed from parallel spins. With the two compared states relaxed and with the full k-points, the best other state (spins opposed in half of the pairs at 2.94 Å, all at 4.74 Å and 1/3 at 6.27 Å) lies 0.2 meV per Co higher. The list leaves out further states, from +7.0 up."]}}